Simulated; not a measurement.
{"formula": "TmTc2", "space_group": "P6_3/mmc", "property": "orbital make-up of the electronic states", "method": {"name": "r²SCAN, with Löwdin's projections of the states", "program": "our DFT code", "known_error": "In our tests on 61 crystals, our DFT code and VASP agreed within 0.05 eV on a centre and 1 point on a share nine times in ten, but another choice of orbitals often changes a share by 10 to 60% of itself, and typically moves a centre by 0.1 eV, or by 0.3 for an early metal's d and 0.7 for a metal's p."}, "notes": ["Our DFT code projects the states on free atoms' orbitals, made orthogonal by Löwdin's method, and our own script averages over energy, so counts and shares are approximate.", "A shell's centre is the mean energy of the middle 80% of its filled states, over all its element's atoms, and its marks are the means around their 10% and 90% points. Its count includes its share of the bonds, so a formally empty shell has one too.", "Energies are from the Fermi level, and states are counted down to −12 eV, or −17 for Tm 5d. A shell may have gaps between its marks, so its centre is a mean and needn't be a level. Weight in a distant band can pull a mark far out, and the centre too.", "Densities of states are of both spins, and are converged to about 5%, except beside narrow peaks and in dips. Those at the Fermi level are averaged over about 0.1 eV, so beside a steep edge they take in its tail.", "The rest of the states lies in shells that aren't named, such as most elements' outer s, or in no orbital, as between the atoms. Most metals' empty p shells aren't projected on, so their neighbours' counts and shares take in part of that weight.", "The d shell of Tm is wide enough to take in part of the neighbours' states, so its weight in the filled states and at the Fermi level can be too high.", "The remaining notes are on the crystal's structure and ground state.", "Tm is calculated as trivalent, with its 4f electrons held in the core, so their moment and levels are left out. Its PAW file is pslibrary's, regenerated with an added f projector that was set by agreement with VASP."], "values": {"filled_shells": {"Tm 5d": {"electrons_per_atom": 2.1, "centre_eV": -2.13, "lower_mark_eV": -4.1, "upper_mark_eV": -0.5}, "Tc 4d": {"electrons_per_atom": 6.1, "centre_eV": -2.47, "lower_mark_eV": -4.2, "upper_mark_eV": -0.7}}, "states_at_the_fermi_level_per_eV_per_atom": 1.11, "mean_states_per_eV_per_atom_in_ranges_from_the_fermi_level": {"−1.5 to 0 eV": 1.02, "−0.3 to 0 eV": 0.74, "0 to 0.3 eV": 1.01, "0 to 1.5 eV": 0.91}, "shares_at_the_fermi_level_percent": {"Tc 4d": 77, "Tm 5d": 14, "the rest": 8}, "states_at_the_fermi_level_per_eV_per_atom_of_its_element": {"Tm 5d": 0.48, "Tc 4d": 1.28}}, "structure": {"cell": {"a": 5.306, "c": 8.769}, "sites": [["Tm", "4f", "1/3", "2/3", 0.0626], ["Tc", "2a", 0, 0, 0], ["Tc", "6h", 0.8284, 0.6568, 0.25]], "relaxed_in": "r²SCAN", "starting_structure": "a calculated one from the Materials Project"}, "ground_state": {"method": "r²SCAN", "program": "our DFT code", "energy_above_hull_meV_per_atom": 0, "magnetic_order_without_4f_moments": "none"}, "notes_on_the_results": {"notes": ["Within 1.5 eV of the Fermi level the density of states, per eV and atom and averaged over about 0.1 eV, is highest (1.35) at −1.25 eV. Within 1.5 eV of the Fermi level it is lowest (0.40) at the upper end of that range."]}, "run_times": {"this_property": ["Our DFT code, r²SCAN single point with density of states (12 atoms, 256 k-points, 1,568-point k-mesh for the density of states): 19 s on 16 vCPUs (AMD EPYC)."]}}